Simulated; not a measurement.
{"series": "exchange with a surface group, as the reaction changes (crystal: 4H-SiC; face: (0001); cover of the other sites: H; at a surface Si atom)", "what_changes": "the reaction", "about": "These values are gathered from the members' own records, and the series may have further members that aren't given here. A pair of members is compared in the methods that have both. The methods disagree on it if two put it in opposite orders, each by more than any stated margin, and it's otherwise too close to tell if one is within that margin. Signs are counted likewise. A percentage is null where the mean size is within the margin. Agreement between methods doesn't show that they're right.", "quantities": [{"quantity": "the barrier from the lowest earlier minimum on the surface to the saddle, in eV", "methods_and_checks": ["Plane-wave PAW DFT on slabs in the DFT code, with no zero-point terms. A learned potential proposed the structures, r²SCAN+rVV10 converged them, and any other method is a single point on those. This sort of step hasn't been checked against measurements. Where 17 of our saddles' energies from the gas were set against experiments, mostly for small molecules on silicon and metals, r²SCAN+rVV10 was off by 0.38 eV on average (70% of their mean size), and too low in 16. On the same structures the error was 0.30 eV (55%) in rev-vdW-DF2, 0.28 eV (51%) in RPBE. RPBE has no dispersion term, so can put a state that dispersion binds, as it does a large adsorbed molecule, far too high. The methods' agreement is therefore also counted without it. A value “on a cluster” is a hybrid's on the slab, corrected to the named method on a cluster that is cut from it, and so isn't independent of that hybrid's."], "members": [{"member": "Al(CH₃)₃(g) + H* → Al(CH₃)₂* + CH₄(g)", "r²SCAN+rVV10": 1.57, "CCSD(T) on a cluster": 1.83, "HSE06-D3(BJ)": 1.59, "rev-vdW-DF2": 1.54, "RPBE": 1.82, "ωB97M-V": 1.89}, {"member": "CH₄(g) + H* → CH₃* + H₂(g)", "r²SCAN+rVV10": 3.34, "CCSD(T) on a cluster": 3.71, "HSE06-D3(BJ)": 3.28, "rev-vdW-DF2": 3.3, "RPBE": 3.68, "ωB97M-V": 3.59}, {"member": "NH₃(g) + H* → NH₂* + H₂(g)", "r²SCAN+rVV10": 1.4, "CCSD(T) on a cluster": 1.71, "HSE06-D3(BJ)": 1.37, "rev-vdW-DF2": 1.43, "RPBE": 1.86, "ωB97M-V": 1.6}, {"member": "SiH₂Cl₂(g) + H* → SiH₂Cl* + HCl(g)", "r²SCAN+rVV10": 3.01, "CCSD(T) on a cluster": 3.35, "HSE06-D3(BJ)": 2.88, "rev-vdW-DF2": 2.87, "RPBE": 3.41, "ωB97M-V": 3.33}, {"member": "SiH₄(g) + H* → SiH₃* + H₂(g)", "note": "Its own record lists a doubt.", "r²SCAN+rVV10": 2.37, "CCSD(T) on a cluster": 2.57, "HSE06-D3(BJ)": 2.41, "rev-vdW-DF2": 2.25, "RPBE": 2.26, "ωB97M-V": 2.51}], "agreement": {"margin": 0.03, "all methods but CCSD(T) on a cluster and RPBE": {"on_each_member's_sign": {"agree": 5, "disagree": 0}, "on_each_pair's_order": {"agree": 10, "disagree": 0}}, "all methods": {"on_each_member's_sign": {"agree": 5, "disagree": 0}, "on_each_pair's_order": {"agree": 9, "disagree": 1}}, "HSE06-D3(BJ) against r²SCAN+rVV10": {"on_each_member's_sign": {"agree": 5, "disagree": 0}, "on_each_pair's_order": {"agree": 10, "disagree": 0}, "mean_difference": -0.032, "mean_absolute_difference_as_percent_of_the_mean_size": 2.4, "mean_absolute_difference_in_changes_between_members_as_percent_of_their_mean_size": 7.9}, "rev-vdW-DF2 against r²SCAN+rVV10": {"on_each_member's_sign": {"agree": 5, "disagree": 0}, "on_each_pair's_order": {"agree": 10, "disagree": 0}, "mean_difference": -0.06, "mean_absolute_difference_as_percent_of_the_mean_size": 3.1, "mean_absolute_difference_in_changes_between_members_as_percent_of_their_mean_size": 8.1}, "ωB97M-V against r²SCAN+rVV10": {"on_each_member's_sign": {"agree": 5, "disagree": 0}, "on_each_pair's_order": {"agree": 10, "disagree": 0}, "mean_difference": 0.246, "mean_absolute_difference_as_percent_of_the_mean_size": 10.5, "mean_absolute_difference_in_changes_between_members_as_percent_of_their_mean_size": 9.0}, "CCSD(T) on a cluster against r²SCAN+rVV10": {"on_each_member's_sign": {"agree": 5, "disagree": 0}, "on_each_pair's_order": {"agree": 10, "disagree": 0}, "mean_difference": 0.296, "mean_absolute_difference_as_percent_of_the_mean_size": 12.7, "mean_absolute_difference_in_changes_between_members_as_percent_of_their_mean_size": 7.9}, "RPBE against r²SCAN+rVV10": {"on_each_member's_sign": {"agree": 5, "disagree": 0}, "on_each_pair's_order": {"agree": 9, "disagree": 1}, "mean_difference": 0.268, "mean_absolute_difference_as_percent_of_the_mean_size": 13.3, "mean_absolute_difference_in_changes_between_members_as_percent_of_their_mean_size": 24.2}}}, {"quantity": "the largest rise on the whole way from the reactants to the products, any desorption included, in eV", "methods_and_checks": ["Plane-wave PAW DFT on slabs in the DFT code, with no zero-point terms. A learned potential proposed the structures, r²SCAN+rVV10 converged them, and any other method is a single point on those. This sort of step hasn't been checked against measurements. Where 17 of our saddles' energies from the gas were set against experiments, mostly for small molecules on silicon and metals, r²SCAN+rVV10 was off by 0.38 eV on average (70% of their mean size), and too low in 16. On the same structures the error was 0.30 eV (55%) in rev-vdW-DF2, 0.28 eV (51%) in RPBE. RPBE has no dispersion term, so can put a state that dispersion binds, as it does a large adsorbed molecule, far too high. The methods' agreement is therefore also counted without it. A value “on a cluster” is a hybrid's on the slab, corrected to the named method on a cluster that is cut from it, and so isn't independent of that hybrid's."], "members": [{"member": "Al(CH₃)₃(g) + H* → Al(CH₃)₂* + CH₄(g)", "r²SCAN+rVV10": 1.57, "CCSD(T) on a cluster": 1.83, "HSE06-D3(BJ)": 1.59, "rev-vdW-DF2": 1.54, "RPBE": 2.03, "ωB97M-V": 1.89}, {"member": "CH₄(g) + H* → CH₃* + H₂(g)", "r²SCAN+rVV10": 3.34, "CCSD(T) on a cluster": 3.71, "HSE06-D3(BJ)": 3.28, "rev-vdW-DF2": 3.3, "RPBE": 3.71, "ωB97M-V": 3.59}, {"member": "NH₃(g) + H* → NH₂* + H₂(g)", "r²SCAN+rVV10": 1.4, "CCSD(T) on a cluster": 1.71, "HSE06-D3(BJ)": 1.37, "rev-vdW-DF2": 1.43, "RPBE": 1.9, "ωB97M-V": 1.6}, {"member": "SiH₂Cl₂(g) + H* → SiH₂Cl* + HCl(g)", "r²SCAN+rVV10": 3.01, "CCSD(T) on a cluster": 3.35, "HSE06-D3(BJ)": 2.88, "rev-vdW-DF2": 2.87, "RPBE": 3.52, "ωB97M-V": 3.33}, {"member": "SiH₄(g) + H* → SiH₃* + H₂(g)", "note": "Its own record lists a doubt.", "r²SCAN+rVV10": 2.37, "CCSD(T) on a cluster": 2.57, "HSE06-D3(BJ)": 2.41, "rev-vdW-DF2": 2.25, "RPBE": 2.32, "ωB97M-V": 2.51}], "agreement": {"margin": 0.03, "all methods but CCSD(T) on a cluster and RPBE": {"on_each_member's_sign": {"agree": 5, "disagree": 0}, "on_each_pair's_order": {"agree": 10, "disagree": 0}}, "all methods": {"on_each_member's_sign": {"agree": 5, "disagree": 0}, "on_each_pair's_order": {"agree": 10, "disagree": 0}}, "HSE06-D3(BJ) against r²SCAN+rVV10": {"on_each_member's_sign": {"agree": 5, "disagree": 0}, "on_each_pair's_order": {"agree": 10, "disagree": 0}, "mean_difference": -0.032, "mean_absolute_difference_as_percent_of_the_mean_size": 2.4, "mean_absolute_difference_in_changes_between_members_as_percent_of_their_mean_size": 7.9}, "rev-vdW-DF2 against r²SCAN+rVV10": {"on_each_member's_sign": {"agree": 5, "disagree": 0}, "on_each_pair's_order": {"agree": 10, "disagree": 0}, "mean_difference": -0.06, "mean_absolute_difference_as_percent_of_the_mean_size": 3.1, "mean_absolute_difference_in_changes_between_members_as_percent_of_their_mean_size": 8.1}, "ωB97M-V against r²SCAN+rVV10": {"on_each_member's_sign": {"agree": 5, "disagree": 0}, "on_each_pair's_order": {"agree": 10, "disagree": 0}, "mean_difference": 0.246, "mean_absolute_difference_as_percent_of_the_mean_size": 10.5, "mean_absolute_difference_in_changes_between_members_as_percent_of_their_mean_size": 9.0}, "CCSD(T) on a cluster against r²SCAN+rVV10": {"on_each_member's_sign": {"agree": 5, "disagree": 0}, "on_each_pair's_order": {"agree": 10, "disagree": 0}, "mean_difference": 0.296, "mean_absolute_difference_as_percent_of_the_mean_size": 12.7, "mean_absolute_difference_in_changes_between_members_as_percent_of_their_mean_size": 7.9}, "RPBE against r²SCAN+rVV10": {"on_each_member's_sign": {"agree": 5, "disagree": 0}, "on_each_pair's_order": {"agree": 10, "disagree": 0}, "mean_difference": 0.358, "mean_absolute_difference_as_percent_of_the_mean_size": 16.2, "mean_absolute_difference_in_changes_between_members_as_percent_of_their_mean_size": 23.5}}}, {"quantity": "the saddle's energy from the gas, in eV", "methods_and_checks": ["Plane-wave PAW DFT on slabs in the DFT code, with no zero-point terms. A learned potential proposed the structures, r²SCAN+rVV10 converged them, and any other method is a single point on those. This sort of step hasn't been checked against measurements. Where 17 of our saddles' energies from the gas were set against experiments, mostly for small molecules on silicon and metals, r²SCAN+rVV10 was off by 0.38 eV on average (70% of their mean size), and too low in 16. On the same structures the error was 0.30 eV (55%) in rev-vdW-DF2, 0.28 eV (51%) in RPBE. RPBE has no dispersion term, so can put a state that dispersion binds, as it does a large adsorbed molecule, far too high. The methods' agreement is therefore also counted without it. A value “on a cluster” is a hybrid's on the slab, corrected to the named method on a cluster that is cut from it, and so isn't independent of that hybrid's."], "members": [{"member": "Al(CH₃)₃(g) + H* → Al(CH₃)₂* + CH₄(g)", "r²SCAN+rVV10": 1.19, "CCSD(T) on a cluster": 1.4, "HSE06-D3(BJ)": 1.06, "rev-vdW-DF2": 1.17, "RPBE": 2.03, "ωB97M-V": 1.43}, {"member": "CH₄(g) + H* → CH₃* + H₂(g)", "r²SCAN+rVV10": 3.26, "CCSD(T) on a cluster": 3.6, "HSE06-D3(BJ)": 3.16, "rev-vdW-DF2": 3.21, "RPBE": 3.71, "ωB97M-V": 3.48}, {"member": "NH₃(g) + H* → NH₂* + H₂(g)", "r²SCAN+rVV10": 1.3, "CCSD(T) on a cluster": 1.59, "HSE06-D3(BJ)": 1.24, "rev-vdW-DF2": 1.33, "RPBE": 1.9, "ωB97M-V": 1.49}, {"member": "SiH₂Cl₂(g) + H* → SiH₂Cl* + HCl(g)", "r²SCAN+rVV10": 2.81, "CCSD(T) on a cluster": 3.1, "HSE06-D3(BJ)": 2.56, "rev-vdW-DF2": 2.67, "RPBE": 3.52, "ωB97M-V": 3.07}, {"member": "SiH₄(g) + H* → SiH₃* + H₂(g)", "note": "Its own record lists a doubt.", "r²SCAN+rVV10": 2.24, "CCSD(T) on a cluster": 2.4, "HSE06-D3(BJ)": 2.2, "rev-vdW-DF2": 2.11, "RPBE": 2.32, "ωB97M-V": 2.34}], "agreement": {"margin": 0.03, "all methods but CCSD(T) on a cluster and RPBE": {"on_each_member's_sign": {"agree": 5, "disagree": 0}, "on_each_pair's_order": {"agree": 10, "disagree": 0}}, "all methods": {"on_each_member's_sign": {"agree": 5, "disagree": 0}, "on_each_pair's_order": {"agree": 9, "disagree": 1}}, "HSE06-D3(BJ) against r²SCAN+rVV10": {"on_each_member's_sign": {"agree": 5, "disagree": 0}, "on_each_pair's_order": {"agree": 10, "disagree": 0}, "mean_difference": -0.116, "mean_absolute_difference_as_percent_of_the_mean_size": 5.4, "mean_absolute_difference_in_changes_between_members_as_percent_of_their_mean_size": 8.7}, "rev-vdW-DF2 against r²SCAN+rVV10": {"on_each_member's_sign": {"agree": 5, "disagree": 0}, "on_each_pair's_order": {"agree": 10, "disagree": 0}, "mean_difference": -0.062, "mean_absolute_difference_as_percent_of_the_mean_size": 3.4, "mean_absolute_difference_in_changes_between_members_as_percent_of_their_mean_size": 8.0}, "ωB97M-V against r²SCAN+rVV10": {"on_each_member's_sign": {"agree": 5, "disagree": 0}, "on_each_pair's_order": {"agree": 10, "disagree": 0}, "mean_difference": 0.202, "mean_absolute_difference_as_percent_of_the_mean_size": 9.4, "mean_absolute_difference_in_changes_between_members_as_percent_of_their_mean_size": 6.5}, "CCSD(T) on a cluster against r²SCAN+rVV10": {"on_each_member's_sign": {"agree": 5, "disagree": 0}, "on_each_pair's_order": {"agree": 10, "disagree": 0}, "mean_difference": 0.258, "mean_absolute_difference_as_percent_of_the_mean_size": 11.9, "mean_absolute_difference_in_changes_between_members_as_percent_of_their_mean_size": 7.8}, "RPBE against r²SCAN+rVV10": {"on_each_member's_sign": {"agree": 5, "disagree": 0}, "on_each_pair's_order": {"agree": 9, "disagree": 1}, "mean_difference": 0.536, "mean_absolute_difference_as_percent_of_the_mean_size": 24.8, "mean_absolute_difference_in_changes_between_members_as_percent_of_their_mean_size": 31.5}}}, {"quantity": "the adsorption energy, in eV", "methods_and_checks": ["Plane-wave PAW DFT on slabs in the DFT code, with no zero-point terms. A learned potential proposed the structures, r²SCAN+rVV10 converged them, and any other method is a single point on those. This sort of step hasn't been checked against measurements. Where 17 of our saddles' energies from the gas were set against experiments, mostly for small molecules on silicon and metals, r²SCAN+rVV10 was off by 0.38 eV on average (70% of their mean size), and too low in 16. On the same structures the error was 0.30 eV (55%) in rev-vdW-DF2, 0.28 eV (51%) in RPBE. RPBE has no dispersion term, so can put a state that dispersion binds, as it does a large adsorbed molecule, far too high. The methods' agreement is therefore also counted without it. A value “on a cluster” is a hybrid's on the slab, corrected to the named method on a cluster that is cut from it, and so isn't independent of that hybrid's."], "members": [{"member": "Al(CH₃)₃(g) + H* → Al(CH₃)₂* + CH₄(g)", "r²SCAN+rVV10": -0.38, "CCSD(T) on a cluster": -0.44, "HSE06-D3(BJ)": -0.53, "rev-vdW-DF2": -0.37, "RPBE": 0.21, "ωB97M-V": -0.46}, {"member": "CH₄(g) + H* → CH₃* + H₂(g)", "r²SCAN+rVV10": -0.08, "CCSD(T) on a cluster": -0.11, "HSE06-D3(BJ)": -0.12, "rev-vdW-DF2": -0.09, "RPBE": 0.03, "ωB97M-V": -0.11}, {"member": "NH₃(g) + H* → NH₂* + H₂(g)", "r²SCAN+rVV10": -0.1, "CCSD(T) on a cluster": -0.11, "HSE06-D3(BJ)": -0.12, "rev-vdW-DF2": -0.1, "RPBE": 0.04, "ωB97M-V": -0.11}, {"member": "SiH₂Cl₂(g) + H* → SiH₂Cl* + HCl(g)", "r²SCAN+rVV10": -0.2, "CCSD(T) on a cluster": -0.25, "HSE06-D3(BJ)": -0.32, "rev-vdW-DF2": -0.2, "RPBE": 0.1, "ωB97M-V": -0.26}, {"member": "SiH₄(g) + H* → SiH₃* + H₂(g)", "note": "Its own record lists a doubt.", "r²SCAN+rVV10": -0.13, "CCSD(T) on a cluster": -0.17, "HSE06-D3(BJ)": -0.21, "rev-vdW-DF2": -0.14, "RPBE": 0.06, "ωB97M-V": -0.17}], "agreement": {"margin": 0.03, "all methods but CCSD(T) on a cluster and RPBE": {"on_each_member's_sign": {"agree": 5, "disagree": 0}, "on_each_pair's_order": {"agree": 8, "disagree": 0, "too_close_to_tell": 2}}, "all methods": {"on_each_member's_sign": {"agree": 0, "disagree": 4, "too_close_to_tell": 1}, "on_each_pair's_order": {"agree": 0, "disagree": 7, "too_close_to_tell": 3}}, "HSE06-D3(BJ) against r²SCAN+rVV10": {"on_each_member's_sign": {"agree": 5, "disagree": 0}, "on_each_pair's_order": {"agree": 8, "disagree": 0, "too_close_to_tell": 2}, "mean_difference": -0.082, "mean_absolute_difference_as_percent_of_the_mean_size": 46.1, "mean_absolute_difference_in_changes_between_members_as_percent_of_their_mean_size": 48.6}, "rev-vdW-DF2 against r²SCAN+rVV10": {"on_each_member's_sign": {"agree": 5, "disagree": 0}, "on_each_pair's_order": {"agree": 8, "disagree": 0, "too_close_to_tell": 2}, "mean_difference": -0.002, "mean_absolute_difference_as_percent_of_the_mean_size": 3.4, "mean_absolute_difference_in_changes_between_members_as_percent_of_their_mean_size": 7.1}, "ωB97M-V against r²SCAN+rVV10": {"on_each_member's_sign": {"agree": 5, "disagree": 0}, "on_each_pair's_order": {"agree": 8, "disagree": 0, "too_close_to_tell": 2}, "mean_difference": -0.044, "mean_absolute_difference_as_percent_of_the_mean_size": 24.7, "mean_absolute_difference_in_changes_between_members_as_percent_of_their_mean_size": 24.3}, "CCSD(T) on a cluster against r²SCAN+rVV10": {"on_each_member's_sign": {"agree": 5, "disagree": 0}, "on_each_pair's_order": {"agree": 8, "disagree": 0, "too_close_to_tell": 2}, "mean_difference": -0.038, "mean_absolute_difference_as_percent_of_the_mean_size": 21.3, "mean_absolute_difference_in_changes_between_members_as_percent_of_their_mean_size": 17.1}, "RPBE against r²SCAN+rVV10": {"on_each_member's_sign": {"agree": 0, "disagree": 4, "too_close_to_tell": 1}, "on_each_pair's_order": {"agree": 0, "disagree": 7, "too_close_to_tell": 3}, "mean_difference": 0.266, "mean_absolute_difference_as_percent_of_the_mean_size": 149.4, "mean_absolute_difference_in_changes_between_members_as_percent_of_their_mean_size": 160.0}}}, {"quantity": "the reaction energy, in eV", "methods_and_checks": ["Plane-wave PAW DFT on slabs in the DFT code, with no zero-point terms. A learned potential proposed the structures, r²SCAN+rVV10 converged them, and any other method is a single point on those. This sort of step hasn't been checked against measurements. Where 17 of our saddles' energies from the gas were set against experiments, mostly for small molecules on silicon and metals, r²SCAN+rVV10 was off by 0.38 eV on average (70% of their mean size), and too low in 16. On the same structures the error was 0.30 eV (55%) in rev-vdW-DF2, 0.28 eV (51%) in RPBE. RPBE has no dispersion term, so can put a state that dispersion binds, as it does a large adsorbed molecule, far too high. The methods' agreement is therefore also counted without it. A value “on a cluster” is a hybrid's on the slab, corrected to the named method on a cluster that is cut from it, and so isn't independent of that hybrid's."], "members": [{"member": "Al(CH₃)₃(g) + H* → Al(CH₃)₂* + CH₄(g)", "r²SCAN+rVV10": -0.28, "CCSD(T) on a cluster": -0.39, "HSE06-D3(BJ)": -0.5, "rev-vdW-DF2": -0.32, "RPBE": 0.09, "ωB97M-V": -0.29}, {"member": "CH₄(g) + H* → CH₃* + H₂(g)", "r²SCAN+rVV10": 0.18, "CCSD(T) on a cluster": 0.14, "HSE06-D3(BJ)": 0.16, "rev-vdW-DF2": 0.16, "RPBE": 0.52, "ωB97M-V": 0.13}, {"member": "NH₃(g) + H* → NH₂* + H₂(g)", "r²SCAN+rVV10": -0.52, "CCSD(T) on a cluster": -0.52, "HSE06-D3(BJ)": -0.45, "rev-vdW-DF2": -0.48, "RPBE": -0.13, "ωB97M-V": -0.52}, {"member": "SiH₂Cl₂(g) + H* → SiH₂Cl* + HCl(g)", "r²SCAN+rVV10": 1.15, "CCSD(T) on a cluster": 1.03, "HSE06-D3(BJ)": 0.84, "rev-vdW-DF2": 1.04, "RPBE": 1.42, "ωB97M-V": 1.09}, {"member": "SiH₄(g) + H* → SiH₃* + H₂(g)", "note": "Its own record lists a doubt.", "r²SCAN+rVV10": 0.17, "HSE06-D3(BJ)": 0.0, "rev-vdW-DF2": 0.11, "RPBE": 0.48, "ωB97M-V": 0.19}], "agreement": {"margin": 0.03, "all methods but CCSD(T) on a cluster and RPBE": {"on_each_member's_sign": {"agree": 4, "disagree": 0, "too_close_to_tell": 1}, "on_each_pair's_order": {"agree": 8, "disagree": 2}}, "all methods": {"on_each_member's_sign": {"agree": 3, "disagree": 1, "too_close_to_tell": 1}, "on_each_pair's_order": {"agree": 8, "disagree": 2}}, "HSE06-D3(BJ) against r²SCAN+rVV10": {"on_each_member's_sign": {"agree": 4, "disagree": 0, "too_close_to_tell": 1}, "on_each_pair's_order": {"agree": 8, "disagree": 1, "too_close_to_tell": 1}, "mean_difference": -0.13, "mean_absolute_difference_as_percent_of_the_mean_size": 34.3, "mean_absolute_difference_in_changes_between_members_as_percent_of_their_mean_size": 25.3}, "rev-vdW-DF2 against r²SCAN+rVV10": {"on_each_member's_sign": {"agree": 5, "disagree": 0}, "on_each_pair's_order": {"agree": 9, "disagree": 0, "too_close_to_tell": 1}, "mean_difference": -0.038, "mean_absolute_difference_as_percent_of_the_mean_size": 11.7, "mean_absolute_difference_in_changes_between_members_as_percent_of_their_mean_size": 8.9}, "ωB97M-V against r²SCAN+rVV10": {"on_each_member's_sign": {"agree": 5, "disagree": 0}, "on_each_pair's_order": {"agree": 9, "disagree": 0, "too_close_to_tell": 1}, "mean_difference": -0.02, "mean_absolute_difference_as_percent_of_the_mean_size": 6.1, "mean_absolute_difference_in_changes_between_members_as_percent_of_their_mean_size": 5.5}, "RPBE against r²SCAN+rVV10": {"on_each_member's_sign": {"agree": 4, "disagree": 1}, "on_each_pair's_order": {"agree": 9, "disagree": 0, "too_close_to_tell": 1}, "mean_difference": 0.336, "mean_absolute_difference_as_percent_of_the_mean_size": 73.0, "mean_absolute_difference_in_changes_between_members_as_percent_of_their_mean_size": 7.9}, "CCSD(T) on a cluster against r²SCAN+rVV10": {"on_each_member's_sign": {"agree": 4, "disagree": 0}, "on_each_pair's_order": {"agree": 6, "disagree": 0}, "mean_difference": -0.0675, "mean_absolute_difference_as_percent_of_the_mean_size": 12.7, "mean_absolute_difference_in_changes_between_members_as_percent_of_their_mean_size": 7.9}}}]}